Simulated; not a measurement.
{"formula": "CuVF6", "space_group": "P-1", "property": "magnetic ground state among collinear orders", "method": {"name": "r²SCAN", "program": "dft", "known_error": "On insulators without a U in our tests, it told rightly whether a magnet has a net moment or is an antiferromagnet in 124 of 135, missed measured ordered moments by 0.4 μB on average, and gave an order to 9 of 22 that really have none. Its competing phases and elements may have used one too. Put on one zero, their energies agreed within 0.13 meV per atom in nine of ten, but about one magnetic run in fifty ended in another state."}, "notes": ["The moments are spins alone, and a site's is that within a sphere whose radius is about 0.4 of its atom's shortest bond.", "A label such as F1 counts that element's sites, in the structure's order."], "caution": "Some of these results are doubtful; see the notes after them.", "structure": {"cell": {"a": 4.877, "b": 4.982, "c": 5.212, "alpha": 116.43, "beta": 89.97, "gamma": 117.69}, "sites": [["Cu", "1a", 0, 0, 0], ["V", "1f", 0.5, 0, 0.5], ["F", "2i", 0.1286, 0.8819, 0.2614], ["F", "2i", 0.2612, 0.8753, 0.7536], ["F", "2i", 0.4114, 0.5625, 0.2769]], "relaxed_in": "r²SCAN", "starting_structure": "a calculated one, made by putting other elements into a structure from the Materials Project or the Crystallography Open Database and relaxing it with the learned potential PET-OMat"}, "values": {"magnetic_order": "ferrimagnetic", "kind_of_order_is_decided_in_this_method": true, "net_moment_μB_per_formula_unit": 0.0, "site_moments_μB": {"Cu": 0.75, "V": -0.73, "F1": 0.04}, "list_of_orders": [{"order": "the ground state's order (spins opposed in all of the Cu–V pairs at 3.58 Å and all at 3.85 Å)", "energy_meV_per_magnetic_atom": -33}, {"order": "spins opposed in all of the Cu–V pairs at 3.58 Å and half at 3.85 Å", "energy_meV_per_magnetic_atom": -31}, {"order": "spins opposed in 3/4 of the Cu–V pairs at 3.58 Å and all at 3.85 Å", "energy_meV_per_magnetic_atom": -30}, {"order": "spins opposed in all of the Cu–V pairs at 3.58 Å and none at 3.85 Å", "energy_meV_per_magnetic_atom": -29}, {"order": "parallel spins", "energy_meV_per_magnetic_atom": 0}]}, "ground_state": {"method": "r²SCAN", "program": "dft", "energy_above_hull_meV_per_atom": 0}, "notes_on_the_results": {"notes": ["By their coarse meshes of k-points, the list's energies can be several meV off.", "Spins are opposed in all of the Cu–V pairs at 3.57 Å and in all at 3.84 Å. The pairs that F bridges at over 140° are Cu–F–V at 3.57 Å (141°) and 3.84 Å (143°), all opposed.", "This is the lowest state found from 16 collinear starts. The list's distances and energies, per Cu or V atom, are from rougher runs with fewer k-points, on the structure relaxed from parallel spins. With the two compared states relaxed and with the full k-points, this state lies 38 meV per Cu or V atom below parallel spins. The list leaves out further states, from −28 up.", "Without a U, the gap in r²SCAN of a compound with moments on an open d shell can be several times too narrow."]}}